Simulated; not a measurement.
{"subject": "A step of wet etching: the Si–Si bond of SiH(GeH₃)(SiH₃)–SiH₃, attacked in water by HF, with 3 further water molecules", "context": "The cluster is a free molecule that stands for one site of SiGe, with no lattice to hold it. The etchant is met in dilute HF. Clusters and etchants are crossed systematically, so this needn't be a workable etch, and one step's rate isn't a film's etch rate.", "cluster_smiles": "[SiH3][SiH:1]([GeH3])[SiH3:2]", "etchant_smiles": "[FH:3]", "numbered_atoms": "1 is the centre, 2 leaves it, and 3 or an atom like it attacks. Protons on N, O, S and halogens are free to move, so the names are of the starting forms.", "total_charge": 0, "method": {"search": "A learned potential (OrbMol-v2), with a correction for the solvent that we fitted to DFT, searched at random for the complexes, intermediates and saddles, with protons passing directly or by way of the other molecules. It kept only paths on which the named etchant breaks the named bond, though a water may bind the centre too, and which leave the cluster's other bonds whole. So an attack by another of the molecules, on another bond or on a capping group may be faster. Most of that search ran on a quicker network that we taught to copy the potential, which then refined the lowest. All structures are closed shells, so no path by way of radicals, or of the solid's own electrons and holes, was searched.", "structures_and_vibrations": "B3LYP-D4 in PySCF, in a C-PCM continuum of water with SMD's radii (but at least 2 Å for metals), then converged the lowest candidates, followed each saddle downhill to both its ends by relaxations in short steps, and gave the vibrations, by differences of its forces. Its basis is def2-SVP on H to F, and def2-TZVP on heavier atoms without the main groups' f functions, with diffuse functions on N, chalcogens and halogens. Every structure, vibration and energy here is from DFT or beyond. ", "energies": "Final energies are single points by PySCF, in the def2-TZVPD basis with density fitting, in SMD's continuum of water at 25 °C, with SMD18's radii for Br and I and at least 2 Å for each metal. Elements past Kr have def2's scalar-relativistic core potentials, and there is no other relativity, no spin–orbit coupling and no counterpoise correction. The second continuum is C-PCM, with 1.2 times the van der Waals radii (1.32 Å for H, and at least 2.4 Å for metals) and no surface tensions. The values in a vacuum are on the same structures. There most ions with two or more negative charges don't bind their last electrons, which only the basis holds in. CCSD(T) is a composite estimate of its basis limit in a vacuum, with ωB97M-V's solvation energy added: Hartree–Fock in quadruple zeta, MP2's correlation extrapolated from triple and quadruple zeta (both by PySCF), and Psi4's DLPNO-CCSD(T) less its local MP2 in triple zeta, with its normal cut-offs, but for a tight one on pairs and looser ones on triples. The bases are jun-cc-pV(n+d)Z for H, B to F and Al to Cl, cc-pwCVnZ for the d block, and aug-cc-pwCVnZ less its highest diffuse shell for the heavier p block, with core potentials from Cu on. The d block's outer cores and the heavier p block's d shells are correlated, and other cores are frozen. On 14 small reactions of ours, the local approximation was 0.014 eV (0.6% of their mean size) from canonical CCSD(T) on average, and at most 0.04 eV (3%), and bound every complex a little too weakly.", "charges_and_bond_orders": "Charges, Wiberg's bond orders (both in intrinsic atomic orbitals) and frontier levels are ωB97M-V's in SMD. Atoms are numbered by their lines in that point's own structure, and angles are in degrees.", "free_energies": "A free energy adds to each method's energy the zero-point and thermal terms of a rigid rotor and harmonic oscillator, with Grimme's free-rotor entropy for soft modes, at 1 mol/L. Each state is the lowest arrangement that was found for it, with no symmetry number or entropy of conformers, so values are for one bond. Changes of conformer and of hydrogen bonds, the moves of protons away from an intermediate's centre or within the reactants' and products' complexes, and a metal's uptake of water are all taken to be fast.", "barriers_and_rates": "The barrier is the largest rise in free energy along the path, from the separate reactants, their complex, or any intermediate that is reached before that rise's top. B3LYP-D4, with estimated thermal terms, judges which minima off the path are so reached. But where such a minimum seemed deep enough to raise the barrier, and its way in lay within about 30 kJ/mol of that top, ωB97M-V at 25 °C settles it for all methods. Every method's barrier is along the path that is lowest by ωB97M-V, which needn't be its own lowest. Rates are Eyring's, with no tunnelling or recrossing. The continuum is that of pure water at 25 °C at every temperature, which is a rough stand-in for a hot or concentrated bath, and its own entropy is counted in the energy. Bringing molecules together costs a gas's entropy here, so a barrier from the separate reactants probably grows too fast with temperature, by roughly 15 kJ/mol in 100 K, and these rates give no reliable activation energy."}, "known_errors": "These calculations missed their check against measurements, in every method. On 31 measured rates of molecules in water, ωB97M-V's barriers are 13 kJ/mol (17%) off on average, which is over a hundredfold in rate. It orders 49 of 53 clearly different pairs of molecules' rates rightly, but its differences are about as far off as the measured ones are large. Against 19 etch rates of Si, Ge and their compounds, each taken as one site's barrier, it's 27 kJ/mol (30%) off, and orders only 16 of 21 clear pairs rightly, so it doesn't predict selectivities. Its 22 activation energies are 30 kJ/mol (51%) too low on average. No molecule tested an oxidation, fluoride's attack on Si, or any bond of Si or Ge but Si–O, and nothing tested HfO₂, ZrO₂, a low-k film or any III–V compound but AlN. For Si–Si and Si–H bonds, ωB97M-V's barriers are 4 kJ/mol (5%) off on average against five etch rates of silicon, in baths with no oxidant. In our own tests, three new searches in place of the one, with an earlier and less thorough way of following them up, moved 102 barriers by 4 kJ/mol (6%) on average, 13 of them by over 10, and by at most 26. Converging and vibrating the structures again in a triple-zeta basis on every atom moved 21 smaller cases' barriers by 1.2 kJ/mol (1.4%) on average, and by at most 4. The forces leave out the grid's response. Adding it, on a finer grid, moved 34 structures' free energies by 0.3 kJ/mol on average (0.4% of a typical barrier), and by at most 3.", "separate_reactants": {"about": "The zero of every level is the cluster alone at 1 mol/L, and the etchant together with its waters at 1 mol/L, each in the continuum.", "cluster": {"centre": "Si2", "centre's_charge": 0.04, "centre's_neighbours": [{"atoms": "Si2–Si3", "group": "SiH₃, which leaves", "length_ang": 2.345, "bond_order": 1.0, "charge": 0.41}, {"atoms": "Si2–Si1", "group": "SiH₃", "length_ang": 2.345, "bond_order": 1.0, "charge": 0.41, "angle_from_the_leaving_atom": 110}, {"atoms": "Si2–Ge4", "group": "GeH₃", "length_ang": 2.394, "bond_order": 0.99, "charge": 0.25, "angle_from_the_leaving_atom": 110}, {"atoms": "Si2–H8", "group": "H", "length_ang": 1.491, "bond_order": 0.96, "charge": -0.1, "angle_from_the_leaving_atom": 109}], "highest_filled_eV": -9.611, "lowest_empty_eV": 1.115}, "etchant_with_its_waters": {"molecules": "HF + 3 H₂O", "highest_filled_eV": -11.694}}, "mechanism": "associative: the centre takes a new group, and the bond breaks afterwards", "lowest_path_found": [{"point": "the reactants' complex", "molecules": "GeSi₃H₁₀ + HF + 3 H₂O", "free_energy_at_25_C_kJ_per_mol": {"ωB97M-V": 30.5, "PBE0-D3(BJ)": 28.8, "r²SCAN-D4": 30.4, "LC-ωPBE-D3(BJ)": 28.6, "ωB97M-V in C-PCM": 43.5}, "energy_without_thermal_terms_by_ωB97M-V_kJ_per_mol": -21.7, "centre": "Si2", "centre's_charge": 0.04, "centre's_neighbours": [{"atoms": "Si2–Si4", "group": "SiH₃, which leaves", "length_ang": 2.344, "bond_order": 1.0, "charge": 0.41}, {"atoms": "Si2–Si1", "group": "SiH₃", "length_ang": 2.345, "bond_order": 1.0, "charge": 0.42, "angle_from_the_leaving_atom": 110}, {"atoms": "Si2–Ge3", "group": "GeH₃", "length_ang": 2.396, "bond_order": 0.99, "charge": 0.24, "angle_from_the_leaving_atom": 109}, {"atoms": "Si2–H12", "group": "H", "length_ang": 1.487, "bond_order": 0.96, "charge": -0.1, "angle_from_the_leaving_atom": 109}]}, {"point": "saddle 1", "what": "Between the two ends of its descents, Si2–F5 forms, H19 moves from F5 to O6 and H20 moves from O6 to O7.", "unstable_mode_per_cm": "414i", "that_mode_mostly_changes": ["O6–H20", "O7–H20"], "free_energy_at_25_C_kJ_per_mol": {"ωB97M-V": 79.9, "PBE0-D3(BJ)": 79.8, "r²SCAN-D4": 75.9, "LC-ωPBE-D3(BJ)": 85.1, "ωB97M-V in C-PCM": 92.0}, "energy_without_thermal_terms_by_ωB97M-V_kJ_per_mol": 31.9, "note": "By ωB97M-V, with the thermal terms, it lies under a neighbouring minimum, and so is no barrier from that side.", "centre": "Si2", "centre's_charge": 0.39, "centre's_neighbours": [{"atoms": "Si2–Si4", "group": "SiH₃, which leaves", "length_ang": 2.34, "bond_order": 0.98, "charge": 0.35}, {"atoms": "Si2–Si1", "group": "SiH₃", "length_ang": 2.338, "bond_order": 0.98, "charge": 0.36, "angle_from_the_leaving_atom": 119}, {"atoms": "Si2–Ge3", "group": "GeH₃", "length_ang": 2.556, "bond_order": 0.74, "charge": -0.01, "angle_from_the_leaving_atom": 90}, {"atoms": "Si2–F5", "group": "F", "length_ang": 1.909, "bond_order": 0.27, "charge": -0.66, "hydrogen_bonds_accepted": 1, "angle_from_the_leaving_atom": 92}, {"atoms": "Si2–H12", "group": "H", "length_ang": 1.488, "bond_order": 0.91, "charge": -0.14, "angle_from_the_leaving_atom": 121}], "other_changing_bonds": [{"atoms": "F5–H19", "length_ang": 1.519, "bond_order": 0.15}, {"atoms": "O6–H20", "length_ang": 1.236, "bond_order": 0.39}, {"atoms": "O7–H20", "length_ang": 1.18, "bond_order": 0.44}]}, {"point": "intermediate 1", "what": "an adduct", "molecules": "GeSi₃H₁₀F⁻ + H₃O⁺ + 2 H₂O", "free_energy_at_25_C_kJ_per_mol": {"ωB97M-V": 83.8, "PBE0-D3(BJ)": 84.5, "r²SCAN-D4": 81.0, "LC-ωPBE-D3(BJ)": 90.6, "ωB97M-V in C-PCM": 97.4}, "energy_without_thermal_terms_by_ωB97M-V_kJ_per_mol": 30.0, "centre": "Si2", "centre's_charge": 0.42, "centre's_neighbours": [{"atoms": "Si2–Si4", "group": "SiH₃, which leaves", "length_ang": 2.339, "bond_order": 0.97, "charge": 0.35}, {"atoms": "Si2–Si1", "group": "SiH₃", "length_ang": 2.338, "bond_order": 0.97, "charge": 0.35, "angle_from_the_leaving_atom": 118}, {"atoms": "Si2–Ge3", "group": "GeH₃", "length_ang": 2.58, "bond_order": 0.71, "charge": -0.03, "angle_from_the_leaving_atom": 89}, {"atoms": "Si2–F5", "group": "F", "length_ang": 1.866, "bond_order": 0.29, "charge": -0.66, "hydrogen_bonds_accepted": 1, "angle_from_the_leaving_atom": 93}, {"atoms": "Si2–H12", "group": "H", "length_ang": 1.488, "bond_order": 0.91, "charge": -0.14, "angle_from_the_leaving_atom": 121}]}, {"point": "saddle 2", "what": "Between the two ends of its descents, Si2–Si4 breaks and H20 moves from O6 to Si4.", "unstable_mode_per_cm": "337i", "that_mode_mostly_changes": ["Si4–H20", "O6–H20"], "free_energy_at_25_C_kJ_per_mol": {"ωB97M-V": 121.0, "PBE0-D3(BJ)": 127.0, "r²SCAN-D4": 122.2, "LC-ωPBE-D3(BJ)": 134.1, "ωB97M-V in C-PCM": 130.5}, "energy_without_thermal_terms_by_ωB97M-V_kJ_per_mol": 81.9, "centre": "Si2", "centre's_charge": 0.72, "centre's_neighbours": [{"atoms": "Si2–Si4", "group": "SiH₃, which leaves", "length_ang": 3.341, "bond_order": 0.12, "charge": -0.11}, {"atoms": "Si2–Si1", "group": "SiH₃", "length_ang": 2.353, "bond_order": 0.97, "charge": 0.37, "angle_from_the_leaving_atom": 81}, {"atoms": "Si2–Ge3", "group": "GeH₃", "length_ang": 2.399, "bond_order": 0.97, "charge": 0.21, "angle_from_the_leaving_atom": 90}, {"atoms": "Si2–F5", "group": "F", "length_ang": 1.668, "bond_order": 0.55, "charge": -0.61, "hydrogen_bonds_accepted": 0, "angle_from_the_leaving_atom": 161}, {"atoms": "Si2–H12", "group": "H", "length_ang": 1.483, "bond_order": 0.91, "charge": -0.14, "angle_from_the_leaving_atom": 59}], "other_changing_bonds": [{"atoms": "Si4–H20", "length_ang": 2.006, "bond_order": 0.37}, {"atoms": "O6–H20", "length_ang": 1.118, "bond_order": 0.52}], "other_imaginary_modes_counted_as_real_per_cm": ["56i"]}, {"point": "the products' complex", "molecules": "GeSi₂H₇F + SiH₄ + 3 H₂O", "free_energy_at_25_C_kJ_per_mol": {"ωB97M-V": -40.9, "PBE0-D3(BJ)": -7.4, "r²SCAN-D4": -19.6, "LC-ωPBE-D3(BJ)": -24.7, "ωB97M-V in C-PCM": -36.9}, "energy_without_thermal_terms_by_ωB97M-V_kJ_per_mol": -82.8, "centre": "Si2", "centre's_charge": 0.75, "centre's_neighbours": [{"atoms": "Si2–Si4", "group": "SiH₄, which leaves", "length_ang": 4.11, "bond_order": 0, "charge": 0.58}, {"atoms": "Si2–Si1", "group": "SiH₃", "length_ang": 2.346, "bond_order": 0.97, "charge": 0.38}, {"atoms": "Si2–Ge3", "group": "GeH₃", "length_ang": 2.392, "bond_order": 0.97, "charge": 0.2}, {"atoms": "Si2–F5", "group": "F", "length_ang": 1.671, "bond_order": 0.54, "charge": -0.61, "hydrogen_bonds_accepted": 0}, {"atoms": "Si2–H12", "group": "H", "length_ang": 1.481, "bond_order": 0.92, "charge": -0.14}]}], "barrier": {"at_25_C_kJ_per_mol": {"ωB97M-V": 121.0, "PBE0-D3(BJ)": 127.0, "r²SCAN-D4": 122.2, "LC-ωPBE-D3(BJ)": 134.1, "ωB97M-V in C-PCM": 130.5}, "range_over_the_methods_kJ_per_mol": 13.1, "that_range_as_percent_of_ωB97M-V's_barrier": 11, "by_ωB97M-V_it_runs": "from the separate reactants to saddle 2", "its_parts_by_ωB97M-V_kJ_per_mol": {"energy_in_a_vacuum": 126.1, "the_continuum": -44.2, "zero_point_energy": -6.9, "thermal_enthalpy": 4.1, "minus_T_times_entropy": 41.9}, "the_same_rise_by_the_structures'_B3LYP-D4_kJ_per_mol": 136.6}, "rates": [{"celsius": 25, "barrier_by_ωB97M-V_kJ_per_mol": 121.0, "log10_of_the_rate_per_second_with_1_mol_per_L_of_etchant": {"ωB97M-V": -8.4, "PBE0-D3(BJ)": -9.5, "r²SCAN-D4": -8.6, "LC-ωPBE-D3(BJ)": -10.7, "ωB97M-V in C-PCM": -10.1}, "log10_of_the_dilute_rate_constant_from_the_separate_reactants_by_ωB97M-V_L_per_mol_s": -8.4}, {"celsius": 80, "barrier_by_ωB97M-V_kJ_per_mol": 129.5, "log10_of_the_rate_per_second_with_1_mol_per_L_of_etchant": {"ωB97M-V": -6.3, "PBE0-D3(BJ)": -7.2, "r²SCAN-D4": -6.5, "LC-ωPBE-D3(BJ)": -8.2, "ωB97M-V in C-PCM": -7.7}}], "net_reaction": {"about": "That bond's reaction with the neutral reagent, between separate molecules in the continuum with no explicit water, each at 1 mol/L but for water, which is pure. Against eight measured equilibria, ωB97M-V's net reactions are 28 kJ/mol (109%) too favourable for the four in which HF replaces a borate's OH, and 6 (47%) off on average for the rest. Against the NBS tables (Wagman et al., J. Phys. Chem. Ref. Data 11, Suppl. 2, 1982), ωB97M-V in SMD hydrates a lone HF 14 kJ/mol (43%) too weakly, and a water 4 kJ/mol (16%) too strongly, which by itself makes the side with HF too high.", "smiles": "F + [SiH3][SiH]([SiH3])[GeH3] >> F[SiH]([SiH3])[GeH3] + [SiH4]", "free_energy_at_25_C_kJ_per_mol": {"ωB97M-V": -94.2, "PBE0-D3(BJ)": -70.1, "r²SCAN-D4": -86.8, "LC-ωPBE-D3(BJ)": -78.1, "CCSD(T)": -86.5, "ωB97M-V in C-PCM": -94.7}, "energy_without_thermal_terms_by_ωB97M-V_kJ_per_mol": -85.6}, "other_saddles_or_held_points": {"about": "These are the structures' own B3LYP-D4 energies, with no thermal terms, above the reactants' complex. None is on the paths above.", "list": [{"between": ["the reactants' complex", "the products' complex"], "is_a_saddle": true, "energy_kJ_per_mol": 118.0, "changing_bonds_ang": ["Si–Si 3.25", "Si–H 2.08", "O–H 1.09", "O–H 1.06", "O–H 1.44"]}]}, "starts_in_the_search": 8704, "series": ["SiH–SiH₃, with SiH₃ or GeH₃ on the centre, in which what changes is the number of GeH₃ groups on the centre", "SiH(GeH₃)(SiH₃)–SiH₃ with each etchant"], "structures_ang": {"the separate cluster": ["Si 1.627 1.515 -0.111", "Si -0.474 0.474 -0.096", "Si -0.843 -0.536 1.988", "Ge -0.568 -1.183 -1.822", "H 1.716 2.557 0.947", "H 2.687 0.503 0.139", "H 1.893 2.158 -1.426", "H -1.531 1.496 -0.341", "H -0.797 0.468 3.085", "H -2.167 -1.211 2.024", "H 0.210 -1.555 2.241", "H 0.528 -2.243 -1.591", "H -0.344 -0.548 -3.210", "H -1.937 -1.895 -1.826"], "the reactants' complex": ["Si -1.388 2.548 -2.055", "Si -0.769 0.854 -0.557", "Ge -1.445 -1.270 -1.435", "Si -1.796 1.201 1.521", "F 3.538 -0.164 -0.045", "O 0.789 -2.153 1.622", "O 2.230 -2.110 -0.629", "O 2.117 0.152 2.347", "H -0.771 2.328 -3.391", "H -2.866 2.553 -2.218", "H -0.967 3.887 -1.561", "H 0.708 0.866 -0.384", "H -2.801 -1.141 -2.159", "H -0.405 -1.798 -2.447", "H -1.600 -2.317 -0.312", "H -1.347 2.477 2.142", "H -1.479 0.088 2.454", "H -3.272 1.259 1.347", "H 1.606 -2.197 0.148", "H -0.163 -2.029 1.486", "H 1.126 -1.289 1.962", "H 2.990 -0.978 -0.337", "H 1.667 -1.959 -1.406", "H 2.660 0.198 1.533", "H 1.638 0.994 2.375"], "saddle 1": ["Si -0.134 0.631 -1.913", "Si -1.242 1.161 0.077", "Ge -0.059 3.425 0.122", "Si -0.231 0.592 2.109", "F -2.258 -0.455 0.050", "O -1.355 -2.810 0.252", "O 0.807 -3.016 -0.803", "O 2.577 -1.426 0.263", "H -0.416 1.650 -2.963", "H 1.337 0.658 -1.670", "H -0.454 -0.703 -2.499", "H -2.549 1.870 0.051", "H -0.262 4.249 1.440", "H -0.553 4.432 -0.973", "H 1.496 3.473 -0.057", "H -0.776 1.441 3.207", "H 1.232 0.866 2.037", "H -0.394 -0.827 2.533", "H -1.726 -1.874 0.160", "H -0.255 -2.898 -0.304", "H -1.985 -3.409 -0.182", "H 0.740 -2.773 -1.743", "H 1.473 -2.378 -0.382", "H 2.513 -1.371 1.230", "H 2.474 -0.510 -0.044"], "intermediate 1": ["Si -1.463 -1.381 -0.214", "Si -0.445 -0.354 1.623", "Ge 0.720 -2.595 2.150", "Si 1.663 0.610 1.305", "F -1.346 1.262 1.382", "O -1.085 2.890 -0.608", "O -0.800 1.629 -2.701", "O 1.369 0.274 -2.637", "H -2.244 -2.580 0.203", "H -2.382 -0.518 -1.013", "H -0.401 -1.858 -1.147", "H -1.057 -0.427 2.977", "H 1.532 -3.344 1.036", "H -0.252 -3.721 2.652", "H 1.765 -2.537 3.319", "H 2.429 0.620 2.585", "H 2.447 -0.210 0.339", "H 1.662 2.010 0.791", "H -1.207 2.275 0.169", "H -0.945 2.172 -1.770", "H -1.880 3.445 -0.646", "H -1.542 1.007 -2.809", "H 0.066 1.073 -2.648", "H 1.298 -0.523 -2.086", "H 2.101 0.782 -2.250"], "saddle 2": ["Si 0.349 2.514 1.208", "Si 0.552 2.221 -1.117", "Ge -1.090 0.929 -2.296", "Si 2.077 -0.581 -0.125", "F 0.325 3.756 -1.731", "O -0.910 -0.910 0.644", "O -1.667 -2.769 -1.036", "O -0.781 -1.813 3.099", "H -0.129 3.904 1.463", "H -0.631 1.583 1.815", "H 1.660 2.354 1.887", "H 1.933 1.906 -1.555", "H -0.563 -0.456 -2.717", "H -2.372 0.735 -1.466", "H -1.472 1.704 -3.580", "H 2.506 -1.884 0.522", "H 2.517 -0.828 -1.549", "H 3.170 0.336 0.368", "H 0.137 -2.012 3.347", "H 0.127 -0.621 0.342", "H -0.861 -1.264 1.591", "H -1.462 -2.413 -1.916", "H -1.199 -1.661 0.030", "H -1.071 -1.145 3.742", "H -1.145 -3.585 -0.970"], "the products' complex": ["Si -1.354 2.235 0.493", "Si -0.149 0.525 -0.570", "Ge 0.062 -1.530 0.635", "Si -3.996 -0.910 -0.747", "F -1.069 0.110 -1.903", "O 1.372 1.312 1.405", "O 3.413 -1.152 -1.543", "O 3.856 0.600 0.552", "H -1.592 1.889 1.918", "H -2.678 2.438 -0.157", "H -0.617 3.525 0.434", "H 1.107 0.981 -1.208", "H -0.731 -2.663 -0.056", "H 1.535 -1.978 0.741", "H -0.486 -1.373 2.069", "H -4.230 0.263 -1.622", "H -3.085 -0.536 0.362", "H -5.290 -1.358 -0.173", "H -3.402 -2.018 -1.532", "H 1.203 0.911 2.271", "H 2.290 1.029 1.158", "H 3.042 -0.658 -2.291", "H 2.687 -1.726 -1.250", "H 3.724 -0.039 -0.190", "H 4.390 0.121 1.203"]}, "run_times": ["search by a learned potential (OrbMol-v2) plus a model of solvation (25 atoms): 677 s on 32 vCPUs (Intel Xeon).", "convergence of saddles, with the descents to their ends, by B3LYP-D4 in C-PCM water, in PySCF, 5 runs (25 atoms): 626 to 2,214 s each on 8 vCPUs (AMD EPYC).", "relaxation of the lowest candidates by B3LYP-D4 in C-PCM water, in PySCF, 3 runs (25 atoms): 339 to 547 s each on 8 vCPUs (AMD EPYC).", "vibrations by B3LYP-D4 in C-PCM water, in PySCF, 6 runs (14 to 25 atoms): 124 to 945 s each on 16 vCPUs (AMD EPYC).", "def2-TZVPD single points in PySCF, in four functionals in SMD water, and in ωB97M-V also in C-PCM and a vacuum, 11 runs (2 to 25 atoms): 11 to 853 s each on 4 vCPUs (AMD EPYC, Intel Xeon).", "search by a learned potential (OrbMol-v2) plus a model of solvation, 3 runs (11 to 14 atoms): 14 to 238 s each on 16 vCPUs (AMD EPYC).", "relaxation of the lowest candidates by B3LYP-D4 in C-PCM water, in PySCF, 5 runs (2 to 14 atoms): 12 to 144 s each on 4 vCPUs (AMD EPYC).", "vibrations by B3LYP-D4 in C-PCM water, in PySCF, 4 runs (2 to 11 atoms): 7 to 222 s each on 4 vCPUs (AMD EPYC).", "search by a learned potential (OrbMol-v2) plus a model of solvation, 2 runs (2 to 5 atoms): 11 to 16 s each on 4 vCPUs (AMD EPYC)."]}